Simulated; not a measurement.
{"formula": "RbSbF6", "space_group": "R-3", "property": "lattice thermal conductivity", "of": {"temperature_K": 600}, "method": {"name": "the phonons' Boltzmann equation with three-phonon, four-phonon and isotope scattering, and wave-like tunnelling between branches, on forces from r²SCAN", "program": "The DFT code, phono3py 4.13 and FourPhonon 1.3, with our own scripts for the force constants", "known_error": "In our tests near 300 K, some in PBEsol, crystals that were too anharmonic for this method or had imaginary modes came out at 0.3 to 4 times the measured value."}, "notes": ["The crystal is taken as perfectly ordered, and any mixing of its elements on one kind of site, as in a solid solution, would usually lower the conductivity, and greatly if their masses differ widely.", "Wavevectors q are in the reciprocal axes of the conventional cell.", "The values leave out spin–orbit coupling.", "The remaining notes are on the crystal's structure and ground state.", "The gap of a halide in r²SCAN is typically 25 to 35% too narrow, by our tests."], "caution": "Some of these results are doubtful; see the notes after them.", "values": {"conductivity_W_per_m_K": null}, "structure": {"cell": {"a": 7.616, "c": 7.703}, "sites": [["Rb", "3a", 0, 0, 0], ["Sb", "3b", 0, 0, 0.5], ["F", "18f", 0.0585, 0.2236, 0.6454]], "relaxed_in": "r²SCAN", "starting_structure": "a calculated one from the Materials Project"}, "ground_state": {"method": "r²SCAN", "program": "dft", "energy_above_hull_meV_per_atom": 0, "magnetic_order": "none"}, "notes_on_the_results": {"notes": ["The conductivity isn't settled, since at 600 K the calculated widths of its phonons are on average 33.3% of their frequencies, counting none as over 100%, and we trust this perturbation theory only up to 8%. Without four-phonon scattering, whose calculated rates are unsure once they are so high, the mean width would be 4.6%. The fitted force constants give no imaginary phonon.", "The solution itself came to 0.58 W/(m K), as a mean over directions. That and the figures below may be far off, and count as no values. In our tests, crystals that were too anharmonic mostly came out at 0.4 to 0.9 times their measured conductivities, but CuI at 4 times. The force constants were fitted to the forces in 170 randomly displaced supercells, with Born charges found by perturbation theory with r²SCAN.", "By direction, the solution came to 0.57 W/(m K) in the plane of a and b, and 0.61 along c.", "The heat capacity is 2.43 MJ/(m³ K). In displacements as large as classical thermal motion's, the cubic forces are 25% of the harmonic ones. The strongest bonds set that figure, which says little of a loosely held atom. Over all the modes, most of which carry little heat, the phonons' widths are on average 33.3% of their frequencies, and would be 4.6% without four-phonon scattering. Four-phonon collisions make 50% of the scattering of those that carry the heat.", "Half of the heat is carried by phonons below 35 cm⁻¹, and nine tenths below 276, in a spectrum that reaches 678 and whose widest gap runs from 314 to 557. Half is carried by free paths of over 1.2 nm, in modes that hold 1.6% of the heat capacity. Half is carried by phonons that are faster than 1.6 km/s, and half by those that live longer than 0.75 ps. These medians follow whichever modes still carry the heat, so more scattering can raise them.", "By frequency, in steps of 50 cm⁻¹ from zero, the shares of the heat are 76, 11, 0, 1, 0 and 9%, with 4% above 300. By branch, counted from the lowest at each wavevector, the first 6 carry 34, 24, 23, 2, 2 and 1%, and the other 18 together 14%.", "These are the 8 modes with the largest shares of the heat on this mesh of 1,701 wavevectors, each with its number of equivalent wavevectors, its frequency, speed and lifetime, and their joint share: branch 3 at q = (1/9, 0, 0), ×6, 17 cm⁻¹, 2.9 km/s, 2.8 ps, 3.0%; branch 2 at q = (1/9, 0, 0), ×6, 11 cm⁻¹, 1.9 km/s, 5.8 ps, 2.5%; branch 1 at q = (1/9, 0, 0), ×6, 6 cm⁻¹, 1.1 km/s, 13 ps, 1.9%; branch 3 at q = (1/9, 0, 1/7), ×6, 21 cm⁻¹, 2.4 km/s, 2.6 ps, 1.9%; branch 1 at q = (0, 1/9, 1/7), ×6, 13 cm⁻¹, 1.7 km/s, 4.7 ps, 1.7%; branch 3 at q = (0, 1/9, 1/7), ×6, 21 cm⁻¹, 2.4 km/s, 2.2 ps, 1.6%; branch 1 at q = (1/9, 0, 1/7), ×6, 12 cm⁻¹, 1.7 km/s, 3.5 ps, 1.1%; branch 3 at q = (0, 0, 1/7), ×2, 18 cm⁻¹, 2.8 km/s, 2.5 ps, 1.0%. The modes nearest Γ also stand for the longer waves that the mesh misses, so their shares, and those of the lowest frequencies, depend on the mesh. The four-phonon rates are sampled at random, so the lifetime and share of a mode that is scattered mostly that way can be far off.", "It would be 80% higher without four-phonon scattering, the same with one isotope of each element, and the same by relaxation times. Tunnelling between modes gives 74% of it, or 0.43 W/(m K), which is left out of the shares of the heat above. Our own correction for the longest sound waves, which phono3py's mesh samples poorly, gives 2% of the conductivity. In grains of 100 nm, whose walls scatter every phonon, it is 0.58 W/(m K), or 100% as much. Of the heat in those grains, tunnelling aside, half is carried below 35 cm⁻¹ and nine tenths below 277, and the lowest three branches carry 80%. With the bulk crystal's tunnelling, the conductivity within such a grain is 0.57 W/(m K) along a, 0.57 along b and 0.61 along c. Tunnelling isn't calculated again for the mean values without four-phonon scattering, with one isotope of each element and in grains, but is held at 0.43 W/(m K).", "By the fitted force constants, the lowest optical mode at Γ is 77 cm⁻¹, moving the atoms mostly perpendicular to c, with 73% of its kinetic energy on Rb, 14% on F and 13% on Sb; and the lowest mode of the waves that double the cell, at q = (0, 1/2, 1), is 33 cm⁻¹, moving the atoms mostly along c, with 37% of its kinetic energy on Sb, 33% on F and 30% on Rb. Under 40 cm⁻¹ the fit can be off by tens of cm⁻¹, and can hide a weak instability.", "At 600 K its phonons are strongly damped. Heat then also shifts their frequencies, which is left out, and can change the value by a third or more.", "A separate calculation of its harmonic spectrum, by frozen waves, found no imaginary mode at its own wavevectors."]}, "run_times": {"this_property": ["Drawing of randomly displaced supercells: 2 s on 4 vCPUs (AMD EPYC).", "r²SCAN single point, 172 runs: from 6 s (32 atoms, 4 k-points) to 32 s (40 atoms, 9 k-points) on 4 vCPUs (AMD EPYC), summing to 40 min.", "r²SCAN single point, 2 runs (40 atoms, 12 k-points): 10 to 12 s each on 16 vCPUs (AMD EPYC).", "r²SCAN DFPT permittivity and Born charges with their ground state (8 atoms, 81 k-points, further k-points of its own for the field's response): 8 s on 16 vCPUs (AMD EPYC).", "phono3py and FourPhonon, phonon Boltzmann transport with three-phonon scattering and randomly sampled four-phonon processes, after a fit of force constants to given forces (8 atoms, 1,701 three-phonon q-points): 4.8 min on 16 vCPUs (AMD EPYC).", "Together these used 4.1 vCPU-hours."]}}